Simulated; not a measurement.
{"material": "amorphous Si₇₂Ca₂₈ oxynitride with 32% N", "nominal_atomic_percent": {"Ca": 11.28, "N": 19.11, "O": 40.61, "Si": 29.0}, "how_its_cells_were_made": "The learned potential PET-MAD-S 1.6 cooled 6 melts of about 101 atoms (starting temperature 3600 to 4200 K) at 80 to 93 K/ps, with its pressure corrected to DFT's, to 45% of their starting temperature, and then to 300 K in a few ps. VASP, in r²SCAN+rVV10 without spin, then relaxed each glass's atoms and volume at 0 K. Springs kept the hot anions from pairing. So fast a quench leaves more disorder than a real glass has, and the composition may really crystallise or unmix.", "cell": "Number 3 of 6. One cell's values scatter about the glass's.", "atoms_in_the_cell": {"Ca": 11, "N": 20, "O": 41, "Si": 30}, "structure": {"method": "A learned potential's quench, last relaxed in r²SCAN+rVV10 by our DFT code.", "cubic_cell_side_angstrom": 11.107, "positions_angstrom": {"Ca": [[9.65, 4.36, 6.72], [6.99, 5.8, 3.81], [10.15, 8.6, 10.46], [1.59, 4.44, 4.75], [2.48, 8.44, 10.41], [4.33, 9.13, 6.87], [4.85, 1.58, 0.39], [7.69, 8.19, 6.33], [0.97, 7.58, 7.46], [3.79, 2.04, 6.26], [8.02, 4.92, 10.51]], "N": [[1.69, 1.63, 4.78], [7.06, 0.95, 1.56], [7.8, 4.01, 8.28], [6.67, 9.3, 0.35], [10.33, 2.26, 6.05], [3.5, 8.15, 3.82], [8.29, 2.56, 4.08], [3.71, 7.24, 8.63], [7.56, 1.12, 7.9], [8.73, 7.29, 4.1], [6.23, 8.51, 8.64], [0.76, 6.83, 10.31], [0.46, 7.85, 3.97], [6.53, 2.51, 10.26], [0.97, 8.98, 1.31], [8.19, 3.27, 1.2], [0.25, 5.16, 8.11], [6.13, 3.33, 3.3], [3.31, 6.19, 5.88], [5.59, 5.85, 7.77]], "O": [[1.24, 3.1, 2.61], [10.55, 4.81, 10.87], [1.39, 3.04, 9.37], [3.77, 3.52, 4.63], [10.14, 0.23, 8.31], [10.66, 5.46, 5.0], [9.29, 6.63, 9.44], [10.42, 1.19, 3.51], [1.29, 0.65, 2.02], [1.11, 0.49, 9.94], [4.65, 5.63, 3.43], [0.64, 6.22, 1.93], [5.61, 11.0, 9.77], [6.23, 1.6, 5.58], [2.1, 8.86, 6.08], [5.79, 7.26, 5.08], [6.82, 4.31, 5.73], [1.29, 0.61, 7.3], [3.59, 1.47, 9.44], [4.51, 0.26, 7.29], [3.05, 4.66, 8.14], [5.61, 9.89, 2.76], [8.56, 0.32, 5.41], [0.57, 9.33, 8.84], [4.65, 7.84, 1.38], [10.05, 7.63, 6.38], [5.55, 3.08, 7.69], [2.02, 4.66, 0.55], [8.15, 9.62, 2.56], [3.86, 3.48, 1.95], [8.22, 10.08, 9.47], [1.78, 10.09, 3.75], [6.01, 6.66, 10.56], [2.52, 2.11, 0.42], [7.22, 7.16, 1.86], [1.61, 3.16, 6.8], [3.34, 10.09, 1.68], [6.58, 10.06, 6.26], [8.92, 1.28, 10.36], [9.78, 7.83, 1.65], [3.3, 9.95, 9.09]], "Si": [[4.55, 3.98, 3.35], [0.9, 1.55, 3.33], [7.76, 1.99, 0.19], [1.92, 8.68, 4.51], [5.39, 7.12, 8.97], [6.63, 9.68, 9.75], [1.54, 4.1, 8.16], [6.44, 4.47, 7.39], [9.48, 1.54, 4.81], [4.24, 0.07, 8.83], [10.7, 5.85, 9.51], [2.08, 1.76, 10.01], [0.74, 5.65, 0.42], [7.19, 0.41, 6.32], [1.74, 10.22, 2.13], [2.31, 3.37, 1.42], [6.13, 7.71, 0.72], [6.88, 2.56, 8.62], [0.26, 7.79, 2.25], [0.81, 1.78, 6.19], [3.82, 5.97, 7.49], [8.5, 8.03, 2.64], [4.3, 6.8, 4.65], [7.53, 2.52, 2.51], [6.89, 10.32, 1.8], [10.26, 7.04, 4.88], [0.58, 10.91, 8.53], [6.81, 2.91, 4.82], [4.26, 8.99, 2.51], [8.72, 0.45, 8.97]]}}, "density": {"method": "The volume that VASP's r²SCAN+rVV10 gave after the learned potential's quench.", "known_error": "It was 4% from the measured density (root mean square) in 45 oxide glasses and dense films.", "g_per_cm3": 2.69}, "thermal_conductivity": {"method": "Calculated by the harmonic theory of Allen and Feldman, in r²SCAN+rVV10 without spin, by our plane-wave PAW DFT code. That relaxed the cell's atoms again at its volume, to 0.003 eV/Å, and found its force constants by perturbation theory, at 500 eV and Γ. They were interpolated to 4×4×4 wavevectors, with the long-ranged forces of the Born charges. A mode's diffusivity sums its couplings to the others by the heat flux, and we gave that sum's delta function a Gaussian's standard deviation of 1.4 meV, which is four spacings of the lower half of the modes. The modes have Bose–Einstein statistics, and the structure is frozen at every temperature. Anharmonicity, the long free paths of sound waves, any electrons' heat and a film's interfaces are left out.", "known_error": "It usually reads low, and it failed its check on films. For about 55 bulk oxide glasses at room temperature, it gave a median 0.8 of the measured value, and 0.65 to 1.1 for eight in ten. About a quarter of those were measured as diffusivities, which we multiplied by our own heat capacities. For 19 oxide and nitride films the median was 0.8 too, but that range was 0.5 to 1.6, and it predicted the changes between one laboratory's films no better than assuming none. In–Zn and In–Ga–Zn oxides read 0.45 to 0.75, and no oxide of Hf or Zr could be checked. Other temperatures are nearly unchecked, and the cold values can be much lower still, as Si₃N₄'s was at 100 K.", "at_300_k_w_per_m_k": 0.898, "along_x_y_and_z_at_300_k_w_per_m_k": [0.955, 0.821, 0.917], "by_temperature_w_per_m_k": {"100 K": 0.437, "150 K": 0.617, "200 K": 0.741, "250 K": 0.831, "300 K": 0.898, "400 K": 0.989, "500 K": 1.04, "600 K": 1.08}}, "dielectric_response": {"method": "Perturbation theory in r²SCAN+rVV10 by our DFT code, on a shifted 2×2×2 mesh, with the ions' part from the harmonic modes at Γ. One soft mode can dominate that part in a cell.", "known_error": "These weren't themselves checked against measurements. In 356 oxide cells both constants were a median 2% above those of a method in VASP, whose static constant erred by about 25% against measured oxides. That one was 1.6 to 1.8 times too high for five of nine films with much La or Zr, and only 0.4 to 0.6 of the four highest measured constants, those of Nb₂O₅, SrTa₂O₆, LaLuO₃ and a bismuth borate.", "electronic_dielectric_constant": 2.91, "static_dielectric_constant": 7.66, "mean_born_charges_e": {"Ca": 2.38, "N": -2.14, "O": -1.82, "Si": 3.04}}, "run_times": ["r²SCAN+rVV10 relaxation, perturbation theory with a field and Allen–Feldman sums in our DFT code (102 atoms): 430 s on 16 vCPUs (AMD EPYC)."]}